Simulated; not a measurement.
{"formula": "Sc4HfCo5", "space_group": "P4/mmm", "property": "optical response and colour of a metal", "method": {"name": "r²SCAN", "program": "dft", "known_error": "In our tests on 21 metals, its reflectance near 633 nm missed the measured one by 4 percentage points in the median, but by 19 to 28 in copper, TiN and AuAl₂, and in an earlier test by 38 in VN."}, "notes": ["The spectrum is that of independent particles, without local fields or spin–orbit coupling. The free electrons' damping isn't calculated, but taken as 0.1 eV. The transitions between bands are smeared by 0.1 eV, and their lifetimes, which would smooth peaks and dips, are left out.", "A reflectance is a flat surface's at normal incidence, and the colour is that of its mirror reflection in daylight. They and ε are means over polarisations. The film is free-standing and has that mean ε, and the sunlight is AM1.5G. The sphere is far smaller than the wavelength, and a value for a range is a mean over photon energy.", "These are the figures of the magnetic order that is given, and can change much with that order. The plasma energy and colour can be far off if the moments are false.", "The lowest plasmon is taken as the first energy at which ε₁ rises through zero with an ε₂ under 2, or under 5 if that zero is sharp. The strongest peak of energy loss can lie far higher. Over 8 eV ε₁ often grazes zero, so the plasmon can be many eV wide, and another zero could have counted. Its energy hasn't been tested against measurement.", "The remaining notes are on the crystal's structure and ground state.", "r²SCAN puts the magnetic metals Cr, Fe and Co too low in energy beside many of their compounds, so one that has been made can seem unstable, most of all where that element is among its competing phases.", "r²SCAN can give a metal moments that are too large, or that the real one lacks, and can choose the wrong order."], "structure": {"cell": {"a": 3.144, "c": 15.736}, "sites": [["Sc", "2g", 0, 0, 0.2019], ["Sc", "2g", 0, 0, 0.4005], ["Hf", "1a", 0, 0, 0], ["Co", "1d", 0.5, 0.5, 0.5], ["Co", "2h", 0.5, 0.5, 0.096], ["Co", "2h", 0.5, 0.5, 0.2993]], "relaxed_in": "r²SCAN", "starting_structure": "a calculated one from the Open Quantum Materials Database"}, "values": {"unscreened_plasma_energy_of_free_electrons_eV": 4.3, "least_unscreened_plasma_energy_over_polarisations_eV": 4.14, "polarisation_of_plasmon_and_onset": "none, as they are those of the mean ε", "lowest_plasmon_eV": 14.03, "interband_onset_eV": null, "reflectance_percent": {"450 nm": 50, "550 nm": 46, "633 nm": 43, "650 nm": 43}, "permittivity_at_633_nm": {"ε1": 9.6, "ε2": 14}, "interband_ε2": {"0.5 eV": 23, "0.75 eV": 19, "1 eV": 16, "1.25 eV": 13, "1.5 eV": 13, "2 eV": 14, "3 eV": 18, "5 eV": 11}, "colour_CIELAB": {"L*": 73, "a*": -2, "b*": -5, "C*": 5}, "sunlight_absorbed_by_an_opaque_piece_percent": 50, "daylight_through_a_10_nm_film_percent": 25, "width_of_hyperbolic_range_eV": 0.0, "absorption_of_a_small_sphere_in_water_um2_per_um3": {"400 to 700 nm": 11, "700 to 1350 nm": 7.6}, "mean_interband_ε2_from_800_to_2500_nm": 16}, "ground_state": {"method": "r²SCAN", "program": "dft", "energy_above_hull_meV_per_atom": 5, "magnetic_order": "ferromagnetic"}, "notes_on_the_results": {"notes": ["The free electrons' plasma energy is 4.30 eV (4.4 across c and 4.1 along c). The mean ε₁ first rises through zero at 1.18 eV, but with an ε₂ of 15 that is too damped to count as a plasmon. The lowest zero that is sharp, or has little loss, is the plasmon at 14.03 eV.", "Up to 8 eV, the mean ε₂ of the transitions between bands has a local peak of 20 at 2.7 eV. It is already over 1 at 0.3 eV, the lowest energy that is looked at, so no onset is given. A clear window, in which it stays under 1 just above the plasmon, is looked for only where the plasmon lies under 5 eV.", "At 633 nm, depending on the polarisation, it reflects 42% across c and 44% along c, a contrast of 2 points.", "The absorption of a small sphere of it in water has no strong, clear peak between 0.5 and 5 eV, but rises to 47 μm² per μm³ by 5 eV. The sphere's plasmon needs ε₁ near −3.5 and a small ε₂.", "From 3.99 eV to 4.07 eV, ε₁ is negative for one polarisation and positive for another, and that is the widest of several such stretches. But to count as hyperbolic it has to be larger in size than ε₂ in both, and no such range is 0.05 eV wide. Within that stretch it comes nearest at 4.03 eV, where ε is 0.83 + 14i across c and −0.83 + 15i along c."]}, "run_times": {"this_property": ["r²SCAN single point with independent-particle optics (10 atoms, 576 k-points, 288-point k-mesh for the optics, 181 bands, k·p interpolation between the k-points, spin-polarised): 87 s on 16 vCPUs (AMD EPYC)."]}}